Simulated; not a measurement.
{"formula": "Sr2MgIn", "space_group": "P4/mmm", "property": "Bader charges", "method": {"name": "r²SCAN, with Bader's analysis of the density", "program": "our DFT code", "known_error": "In our tests on over 100 crystals, our DFT code's and VASP's mean charges of an element differed by 0.01 e in the median, and by about 0.3 e at most, in perchlorates, where our DFT code's match a calculation with all the electrons."}, "notes": ["A Bader charge is not an oxidation state: in a salt it's usually smaller, and in an alloy it also counts how the atoms share the space.", "Our own script averages the atoms' charges, and gives any maximum of the density on a bond between two like atoms of a non-metal or metalloid to those atoms.", "Electrons between the atoms, as in an electride, count as an atom's unless the density has a maximum there."], "structure": {"cell": {"a": 5.828, "c": 4.064}, "sites": [["Sr", "2e", 0, 0.5, 0.5], ["Mg", "1a", 0, 0, 0], ["In", "1c", 0.5, 0.5, 0]], "relaxed_in": "r²SCAN", "starting_structure": "a calculated one from the Alexandria database"}, "values": {"mean_charges_e": {"Sr": 1.21, "Mg": -0.73, "In": -1.7}, "mean_basin_volumes_Å3": {"Sr": 23.4, "Mg": 39.4, "In": 51.8}}, "ground_state": {"method": "r²SCAN", "program": "our DFT code", "energy_above_hull_meV_per_atom": 39, "magnetic_order": "none"}, "notes_on_the_results": {"notes": ["The remaining notes are on the crystal's structure and ground state.", "The crystal's relaxation began in space group Pmm2 with 4 atoms in the primitive cell, and ended within 0.03 Å of the higher symmetry of space group P4/mmm.", "The crystal lies 39 meV per atom above another structure of this formula, one built by analogy with a form of Ba₂MgIn, in space group Cmcm."]}, "run_times": {"this_property": ["Our DFT code, r²SCAN single point with Bader charges (4 atoms, 1,536 k-points): 29 s on 4 vCPUs (Intel Xeon)."]}}